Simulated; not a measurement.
{"formula": "CuMgCoF6", "space_group": "C2/c", "property": "magnetic ordering temperature, exchange couplings and magnons", "method": {"name": "r²SCAN+U (U = 2.3 eV on Co) fit to collinear orders' energies, with a classical Monte Carlo", "program": "The DFT code and UppASD 6.0.2", "known_error": "On oxides and fluorides with a U it was mostly too low, and came within a quarter of the measured ordering temperature for 7 of 9 in our first test but only 1 of 11 in a second, where it gave 0.1 to 2 times the measured one, and it was far too high for a ferromagnetic iodide."}, "notes": ["These values belong to the calculated collinear order, which may well not be the real one, and another order would have others.", "The couplings are from the energies of collinear orders, with the relaxed crystal held. 23 runs were made, in cells of up to 72 atoms. The k-meshes have 12 to 24 points.", "The Curie–Weiss temperature is much rougher than an ordering temperature, and can have the wrong sign where couplings compete.", "With a U the couplings and magnons may still be too strong. Classical spins order too low, which can hide that in the temperature.", "The remaining notes are on the crystal's structure and ground state.", "r²SCAN+U can choose the wrong magnetic order, or give one to a crystal that really has none."], "caution": "Some of these results are doubtful; see the notes after them.", "structure": {"cell": {"a": 5.109, "b": 8.927, "c": 8.786, "beta": 91.08}, "sites": [["Cu", "4a", 0, 0, 0], ["Mg", "4e", 0, 0.3213, 0.25], ["Co", "4e", 0, 0.6545, 0.25], ["F", "8f", 0.1554, 0.1525, 0.375], ["F", "8f", 0.1718, 0.4864, 0.3708], ["F", "8f", 0.1814, 0.1826, 0.8654]], "relaxed_in": "r²SCAN+U (U = 2.3 eV on Co)", "starting_structure": "a calculated one from the Alexandria database"}, "values": {"curie_temperature_K": null}, "ground_state": {"method": "r²SCAN+U", "program": "dft", "energy_above_hull_meV_per_atom": 59, "magnetic_order": "ferrimagnetic", "kind_of_order_is_decided_in_this_method": false}, "notes_on_the_results": {"notes": ["This fit gave KCuF₃ five times its measured temperature, so with spins on Cu none of the figures below is given as a value.", "They are fitted to E = −Σ J e·e over pairs of unit vectors, so a positive J favours parallel spins. There are 16 couplings, out to 6.7 Å, which take in those of longer bonds. Of the couplings, 8 are too small to tell from none, and taken as none. The fit has no separate term for one bond within that reach, at 6.39 Å, so its coupling is either missing or taken in by others. The fit misses the energies by 0.02 meV per spin, where those energies span 17 meV per spin. The spins are Cu 1.0 and Co 3.0 μB, by the orders' net moments.", "The chief couplings in meV, each with the first atom's number of such neighbours and how their spins lie: Cu–Co −2.38 (2 at 3.61 Å, opposed), −6.11 (2 at 3.67 Å, opposed), +0.16 (2 at 3.79 Å, opposed), −0.03 (2 at 6.24 Å, opposed), −0.02 (2 at 6.33 Å, opposed); Cu–Cu +0.03 (2 at 5.14 Å, parallel), −0.22 (2 at 6.67 Å, parallel), +0.17 (4 at 6.73 Å, parallel).", "All of one atom's couplings add up to: Cu +17.0, Co +16.8 meV. In such a sum each counts as positive where it favours this order. In the model, parallel spins lie 17 meV per spin above this order, with the structure held.", "In the model this order is stable against every small turn, so no spiral, canting or other order lies lower.", "In a classical Monte Carlo (UppASD) it orders at 30 K, against 65 K in mean field. The Curie–Weiss temperature is −39 K for these classical spins. In a ferrimagnet the Curie–Weiss temperature describes only the susceptibility far above the transition, and says little about the transition itself.", "Magnons, by UppASD's linear spin-wave theory without anisotropy: their band is 36 meV wide, and the stiffness D of ħω = Dq² is 26 meV Å², the geometric mean of three principal values that run from 2.5 to 140. That is an exchange stiffness A of 0.21 pJ/m.", "With the same couplings, quantum spins that all had one S would have mean-field and Curie–Weiss temperatures (S + 1)/S times as large as these classical ones. But the model's moments differ in size, and if the real spins do too, no such factor holds.", "The remaining notes are on the crystal's structure and ground state.", "The crystal's relaxation began in space group P-31c with 18 atoms in the primitive cell, and didn't keep that symmetry.", "The magnetic order is undecided, since the lowest states are too close to rank with confidence.", "The crystal has moments on Cu, which has no U, and in our tests on such compounds the gap in r²SCAN+U was typically a third of HSE06's."]}, "run_times": {"this_property": ["r²SCAN+U single point, 23 runs (spin-polarised): from 11 s (36 atoms, 24 k-points) to 54 s (72 atoms, 20 k-points) on 16 vCPUs (AMD EPYC), summing to 11 min.", "UppASD, classical Heisenberg Monte Carlo temperature scan with the model's ground state and spin waves (8 spins and 56 couplings per cell, supercells of some thousands of spins): 46 s on 16 vCPUs (AMD EPYC).", "Together these used 3.2 vCPU-hours."]}}